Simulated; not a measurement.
{"formula": "CrFe2Rh9", "space_group": "P4/mmm", "property": "magnetocrystalline anisotropy and orbital moments", "method": {"name": "r²SCAN with spin–orbit coupling, in the projected form, by second variation, summed by tetrahedra", "program": "dft", "known_error": "On 20 ferromagnetic metals in our tests, given their measured structures and orders, it had the measured easy direction for 16 and the anisotropy constant within a factor of two for 10, but another order can reverse its sign. r²SCAN has no unique form for spins that can tilt. On 60 random magnets with small cells, in the DFT code but with smearing, older PAW data and coarser k-meshes, the spin–orbit part in its multicollinear form, which we trust less, differed from the projected form's by a median of 21%, and had the other sign for 6. In the projected form, second variation came within 10% of self-consistent runs for 56 of the 58 of those that had both."}, "notes": ["In the calculated order, spins are parallel out to 3.78 Å, and opposed in all of the Cr–Fe pairs at 3.81 Å and in none of the Fe–Fe pairs at 5.31 Å. The real crystal's pattern can be another.", "The anisotropy field is 2K/M, the magnetic hardness is √(K/μ₀M²), and the bound on the energy product is for a coercivity as large as that field.", "The anisotropy is for 0 K, and includes the dipolar energy. We haven't tested the orbital moments against measurements.", "An element's sites are numbered as they come in the structure.", "The remaining notes are on the crystal's structure and ground state.", "r²SCAN puts the magnetic metals Cr, Fe and Co too low in energy beside many of their compounds, so one that has been made can seem unstable, most of all where that element is among its competing phases.", "r²SCAN can give a metal moments that are too large, or that the real one lacks, and can choose the wrong order."], "values": {"anisotropy_constant_MJ_per_m3": 0.13, "anisotropy_energy_meV_per_magnetic_atom": 0.043, "easy_axis": "c", "direction_is_clear_of_the_k_point_error": true, "anisotropy_field_T": 0.65, "magnetic_hardness_parameter": 0.81, "bound_on_the_energy_product_kJ_per_m3": 48, "spin_magnetisation_T": 0.49, "orbital_moments_μB": {"spins along c": {"Cr": 0.011, "Fe": 0.06, "Rh1": 0.035, "Rh2": 0.023, "Rh3": 0.022, "Rh4": 0.03}, "spins along [110]": {"Cr": 0.003, "Fe": 0.061, "Rh1": 0.029, "Rh2": 0.022, "Rh3": 0.021, "Rh4": 0.028}}}, "structure": {"cell": {"a": 3.775, "c": 11.367}, "sites": [["Cr", "1a", 0, 0, 0], ["Fe", "2g", 0, 0, 0.3355], ["Rh", "1c", 0.5, 0.5, 0], ["Rh", "2e", 0, 0.5, 0.5], ["Rh", "2h", 0.5, 0.5, 0.3325], ["Rh", "4i", 0, 0.5, 0.1657]], "relaxed_in": "r²SCAN", "starting_structure": "a calculated one from the Alexandria database"}, "ground_state": {"method": "r²SCAN", "program": "dft", "energy_above_hull_meV_per_atom": 9, "magnetic_order": "ferrimagnetic"}, "notes_on_the_results": {"notes": ["Spin–orbit coupling is added to the collinear state by second variation. In r²SCAN the spin moments within atomic spheres are Cr −2.59, Fe 3.37, Rh1 0.23, Rh2 0.42, Rh3 0.39, Rh4 0.33 μB. The magnetic atoms are taken to be those of Cr and Fe.", "The easy axis is c. Spins at right angles to it, along [110], cost 0.043 meV per magnetic atom more, so K = 0.126 MJ/m³, to within about 0.041 from the k-points and how they are summed.", "In meV per magnetic atom, the energy along [110] less that along c is made of +0.073 from spin–orbit coupling in second variation with smearing, +0.028 from removing the smearing and −0.059 from the dipolar fields between the atoms (without a sample's shape). Half the change in each element's spin–orbit energy is Cr −0.035, Fe −0.017, Rh +0.128. That splits what two elements cause together equally between them, and would add up to the first part if second order were exact.", "Orbital moments are means over a site's atoms, projected on orthogonalised (Löwdin) atomic orbitals, in second variation, and positive where parallel to the atom's spin.", "The dipolar part is summed over the spin density of the run without spin–orbit coupling. It leaves out each atom's field on itself, taking an atom to be all the points that lie nearest to it.", "In its projected form, r²SCAN sees the spin density only along the direction that is being tested, so a tilt of the spins away from that direction has no exchange field.", "The finest k-mesh has 7,776 points. The directions' energies are summed on it by tetrahedra, which have no smearing but converge more slowly with the k-mesh. The density, the spin and orbital moments and the elements' shares have a Gaussian smearing of 0.1 eV. The PAW data and the cutoff, of 561 eV, are the defaults of the DFT code."]}, "run_times": {"this_property": ["r²SCAN single point (12 atoms, 288 k-points, spin-polarised): 59 s on 4 vCPUs (Intel Xeon).", "NumPy and SciPy, dipolar sum over the spin density: 10 s on 4 vCPUs (Intel Xeon).", "r²SCAN single point with force-theorem magnetic anisotropy, continued from the converged state, 2 runs (12 atoms, 288 k-points, spin-polarised): 8.1 min (2,304-point k-mesh for the non-self-consistent bands) and 26 min (7,776-point k-mesh for the non-self-consistent bands) on 4 vCPUs (Intel Xeon).", "Together these used 2.4 vCPU-hours."]}}